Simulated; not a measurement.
{"formula": "TaAsO4", "space_group": "Pnna", "property": "electric field gradients and quadrupole couplings", "method": {"name": "r²SCAN", "program": "dft", "known_error": "In our tests on 74 crystals, 83 quadrupole couplings of various elements lay typically 10% from the measured ones, and within 25% four times in five, though small ones can be far off."}, "notes": ["The gradients are for atoms at rest. Vzz is the tensor's principal value of largest size. A coupling is the size of eQVzz/h, for the isotope's tabulated quadrupole moment Q (Stone, IAEA, INDC(NDS)-0833, 2021). A site's number counts its element's sites in the structure's order.", "Spin–orbit coupling is left out, which can move the gradients at and beside Ta. In our tests it moved some heavy elements' by next to nothing, and Bi's in Bi₂Se₃ by over half.", "The remaining notes are on the crystal's structure and ground state.", "In a wide-gap oxide of Ti, V, Nb, Ta, Mo or W, the gap in r²SCAN is typically 0 to 15% below the measured edge of absorption, by our tests."], "caution": "Some of these results are doubtful; see the notes after them.", "structure": {"cell": {"a": 5.454, "b": 11.711, "c": 5.003}, "sites": [["Ta", "4d", 0.1267, 0.25, 0.25], ["As", "4c", 0.25, 0, 0.6511], ["O", "8e", 0.088, 0.0899, 0.4153], ["O", "8e", 0.1463, 0.6999, 0.5077]], "relaxed_in": "r²SCAN", "starting_structure": "a calculated one from the Materials Project"}, "values": {"sites": {"Ta": {"Vzz_1e21_V_per_m2": 44.3, "asymmetry": 0.29, "isotope": "181Ta", "quadrupole_coupling_size_MHz": 3398, "highest_NQR_line_MHz": 722}, "As": {"Vzz_1e21_V_per_m2": -26.9, "asymmetry": 0.78, "Vzz_axis": "along c", "isotope": "75As", "quadrupole_coupling_size_MHz": 203, "highest_NQR_line_MHz": 111}, "O1": {"Vzz_1e21_V_per_m2": -8.99, "asymmetry": 1.0, "isotope": "17O", "quadrupole_coupling_size_MHz": 5.57, "highest_NQR_line_MHz": 1.47}, "O2": {"Vzz_1e21_V_per_m2": -2.31, "asymmetry": 0.78, "isotope": "17O", "quadrupole_coupling_size_MHz": 1.43, "highest_NQR_line_MHz": 0.392}}}, "ground_state": {"method": "r²SCAN", "program": "dft", "energy_above_hull_meV_per_atom": 52, "magnetic_order": "none"}, "notes_on_the_results": {"notes": ["By Löwdin's projections, As's p orbital along the axis of Vzz holds 0.86 electrons, and the two across it 0.55 each on average. These counts move charge from anions to cations, so they compare only between sites with like neighbours, and to about 0.03 electron. In our tests such counts followed large changes of a gradient, but not always those of about 10%.", "Where the asymmetry is near 1, Vzz's sign and axis say little.", "The remaining notes are on the crystal's structure and ground state.", "Another structure of this formula, one built by analogy with a form of BiTaO₄, in space group P-1, lies 28 meV per atom below the crystal."]}, "run_times": {"this_property": ["r²SCAN single point with electric field gradients (24 atoms, 144 k-points): 12 s on 16 vCPUs (AMD EPYC).", "r²SCAN single point (24 atoms, 144 k-points): 13 s on 16 vCPUs (AMD EPYC).", "Together these used 6.7 vCPU-minutes."]}}